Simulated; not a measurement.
{"formula": "C12H8BrCuN2", "space_group": "P-1", "property": "spin–orbit splittings at the band edges", "method": {"name": "r²SCAN with spin–orbit coupling", "program": "dft", "known_error": "In our tests on 11 semiconductors with no atom heavier than tellurium, r²SCAN's split-off energies were typically 5% under the measured ones (in Carrier and Wei, arXiv:cond-mat/0403409), while its gaps are usually too narrow, and its spin splittings have had only one test against measurement (Sakano et al., arXiv:1205.3005)."}, "notes": ["The bands, and so the gap, were made self-consistent with spin–orbit coupling, with no atom moved.", "The crystal has an inversion, which with time reversal keeps every level twofold, so no band's spins are split.", "Coordinates of k are in the reciprocal axes of the conventional cell.", "The remaining notes are on the crystal's structure and ground state.", "r²SCAN+rVV10 puts Cu's and Ag's filled d levels too high, so such a compound's gap is typically 0.6 to 1.1 eV too narrow, and can close."], "structure": {"cell": {"a": 7.119, "b": 8.788, "c": 9.349, "alpha": 83.82, "beta": 82.63, "gamma": 71.26}, "sites": [["N", "2i", 0.1564, 0.3456, 0.2699], ["N", "2i", 0.3148, 0.1987, 0.9267], ["H", "2i", 0.0716, 0.7546, 0.6975], ["H", "2i", 0.129, 0.0572, 0.9633], ["H", "2i", 0.1581, 0.3128, 0.6864], ["H", "2i", 0.3055, 0.8745, 0.7703], ["H", "2i", 0.3866, 0.4432, 0.2574], ["H", "2i", 0.4053, 0.0697, 0.3848], ["H", "2i", 0.4004, 0.4214, 0.5252], ["H", "2i", 0.4786, 0.6788, 0.121], ["Cu", "2i", 0.1529, 0.356, 0.0611], ["C", "2i", 0.0278, 0.2654, 0.5067], ["C", "2i", 0.032, 0.2815, 0.356], ["C", "2i", 0.1177, 0.7935, 0.4101], ["C", "2i", 0.162, 0.3182, 0.5699], ["C", "2i", 0.2521, 0.8348, 0.3421], ["C", "2i", 0.2591, 0.0733, 0.8978], ["C", "2i", 0.2873, 0.3934, 0.3314], ["C", "2i", 0.294, 0.3805, 0.4798], ["C", "2i", 0.3571, 0.9735, 0.7884], ["C", "2i", 0.4156, 0.8727, 0.262], ["C", "2i", 0.4772, 0.2221, 0.8506], ["C", "2i", 0.481, 0.9979, 0.2951], ["Br", "2i", 0.2043, 0.6211, 0.9665]], "relaxed_in": "r²SCAN+rVV10", "starting_structure": "a measured one from the Crystallography Open Database"}, "values": {"r²SCAN_gap_without_the_coupling_eV": 1.14, "r²SCAN_gap_with_the_coupling_eV": 1.14, "valence_top_at": "zone-boundary point k = (0, 0, 0.5)", "conduction_bottom_at": "near k = (0.12, 0, −0.04)", "valence_spin_splitting_meV": 0, "valence_spin_splitting_coefficient_α_eV_Å": 0, "conduction_spin_splitting_meV": 0, "conduction_spin_splitting_coefficient_α_eV_Å": 0}, "ground_state": {"method": "r²SCAN+rVV10", "program": "dft", "energy_above_hull_meV_per_atom": 307, "magnetic_order": "none"}, "notes_on_the_results": {"notes": ["Without the coupling, neither edge is a threefold level that lies clear of the other bands, so no split-off energy is given.", "The remaining notes are on the crystal's structure and ground state.", "Its volume ends 5% smaller than in the measured structure from which it began. The calculation leaves out thermal and zero-point expansion."]}, "run_times": {"this_property": ["r²SCAN single point, 2 runs (48 atoms): 11 s (24 k-points) and 25 s (72 k-points) on 16 vCPUs (AMD EPYC).", "r²SCAN single point with band energies, 2 runs (48 atoms, 24 k-points): 13 s (bands at 14 k-points) and 31 s (bands at 107 k-points) on 16 vCPUs (AMD EPYC).", "r²SCAN+SOC single point with band energies (48 atoms, 24 k-points, with a search for the band edges over many further k-points): 34 s on 16 vCPUs (AMD EPYC).", "Together these used 30 vCPU-minutes."]}}